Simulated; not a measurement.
{"formula": "ZnSn2O5", "space_group": "Cmcm", "property": "point defect", "of": {"defect": "Cl on O's site", "site": ["O", "4c", 0, 0.7752, 0.25]}, "method": {"name": "r²SCAN supercell at one k-point, searched from several starting structures in PBEsol, relaxed in VASP, given its energies by single points in our DFT code, corrected for its size, and set against HSE06's band edges", "program": "VASP 6.6.1 for the supercells' structures, with our DFT code for their energies, our DFT code for the band edges and the permittivity, and pydefect 0.10.1 for the correction", "known_error": "Twenty donors' levels were 0.15 eV from measured ones on average, but the seven deeper than 0.1 eV were 0.4 off and the worst 1.4; formation energies were 0.5 eV off for Schottky and Frenkel pairs, nearly all in halides, and a like calculation of neutral oxygen vacancies was 0.8 eV off. All those tests but the oxygen vacancies' had VASP's energies for the supercells, and not our DFT code's. The cells weren't relaxed again in our DFT code, which would usually change the energies only slightly."}, "notes": ["The remaining notes are on the crystal's structure and ground state.", "The gap of an oxide of Zn, Cd, In or tetravalent Sn in r²SCAN is often half the real one."], "caution": "Some of these results are doubtful; see the notes after them.", "structure": {"cell": {"a": 3.937, "b": 10.326, "c": 10.28}, "sites": [["Zn", "4c", 0, 0.1823, 0.25], ["Sn", "8f", 0, 0.1368, 0.567], ["O", "4c", 0, 0.7752, 0.25], ["O", "8f", 0, 0.0513, 0.1135], ["O", "8f", 0, 0.3076, 0.06]], "relaxed_in": "r²SCAN", "starting_structure": "a calculated one from the Alexandria database"}, "values": {"host_band_gap_eV": 2.74, "stable_charges": [1, 0], "transition_levels": [{"charges": "+1/0", "above_valence_band_eV": 2.72, "below_conduction_band_eV": 0.02, "kind": "shallow donor"}], "formation_energy_with_fermi_level_at_valence_band_top_eV": {"+1": -1.37, "0": 1.35}, "formation_energy_with_fermi_level_in_mid_gap_eV": 0.0, "growth_for_these_energies": {"favours_the_defect": "most", "chemical_potentials_from_elements_at_0_K_eV": {"Cl": -1.84, "O": -2.8}, "in_equilibrium_with": ["the phases into which the crystal would decompose, in its place", "elemental Sn", "solid SnO₂ from the Materials Project", "solid ZnO from the Materials Project", "solid ZnCl₂ from the Materials Project"]}}, "ground_state": {"method": "r²SCAN", "program": "our DFT code", "energy_above_hull_meV_per_atom": 85, "magnetic_order": "none"}, "notes_on_the_results": {"notes": ["Charges from +1 to −1 were calculated, in a supercell of 80 atoms whose images lie 10.3 Å apart. There, at one mean-value k-point, away from Γ, VASP relaxed 13 defect structures with PBEsol, and then, with r²SCAN, the best at each charge that the defect held. A relaxation stops, often at its first step in the second functional, once it is predicted to gain under 4 meV more in the first or 8 meV in the second, and that gain is counted. One that runs out of steps may have up to 50 meV left. The size correction (after Kumagai and Oba) uses a static permittivity of 9.2 to 15.7 by axis. Of three sites it is on the one that is lowest at a charge of +1, by 0.09 and 0.58 eV in PBEsol. Its other charges were started only there, and on another site its levels may differ.", "Aligned by the mean electrostatic potential, HSE06's valence-band top lies 0.87 eV below r²SCAN's, and its conduction-band bottom 0.25 eV above r²SCAN's, whose gap is 1.62 eV with the supercell's settings. These values leave out spin–orbit coupling, which hardly changes the ground state's gap. Unless it is said below, a deep level stays put while those edges move, so its depth changes by that edge's shift.", "The formation energies and levels are from single points in our DFT code with r²SCAN, at the same k-point, on the structures that VASP relaxed: the perfect cell's and the defect's at charges of +1 and −1. The elements' energies are our DFT code's too, as the chemical potentials are. The structures, the spins, the orbitals that decide which states count and the band masses are VASP's. So are r²SCAN's own gap and band edges above.", "The level (+1/0) is shallow: no deeper state of its electron was found by a search that began in PBEsol, and a hydrogen-like model with a calculated band mass of 0.25 free-electron masses binds it by roughly 0.022 eV.", "At a charge of +1, it has 2 Sn at 2.51 Å, 2 Zn at 2.60 Å and 4 O at 2.96 Å, where O had 2 Sn at 2.09 Å, 2 Zn at 2.19 Å and 4 O at 2.79 Å, and lies 0.5 Å off the site.", "These energies put the crystal 85 meV per atom above its competing phases of other formulas, so it is taken as level with them, which narrows the chemical potentials' range or fixes them.", "At a charge of −1 the extra electrons spread widely from each of the search's usual starting structures that settled in PBEsol, whose conduction band lies too low. So four distorted starting structures were relaxed again at a k-point where that band lies 1.15 eV higher. The lowest structure that kept those electrons localised was relaxed in r²SCAN at the usual k-point, and kept them there too.", "With the Fermi level at the valence-band top, the formation energy is 5.02 eV at a charge of −1. By these runs that charge is never stable, and in a larger cell the defect may not keep it.", "Cl₂ and O₂ are taken as no richer than at 1000 K and 1 bar, and all else is at 0 K. With the Fermi level less than 1.37 eV above the valence-band top its energy is below zero, so it would form until it had pushed the Fermi level back. No growth is in equilibrium with so unstable a crystal. Its own atoms' chemical potentials are on average 0.09 eV higher than those that are used, and one element's may be many times that, which would shift the formation energies, but not the levels. The supercell's shape and volume were held, and the strain around this Cl reaches its images, so the formation energies may be too high or too low.", "Only the nearest neighbours are listed, so longer bonds may be left out. HSE06 often makes so wide a gap too narrow, by a few tenths of an eV or, in the widest, by over 2 eV, so levels may lie further from one edge or both than is given, and one just inside the true gap may be missed. The edges' error also passes into the formation energies of charged states, and of those with a shallow or localised carrier."]}, "run_times": {"this_property": ["Our DFT code, r²SCAN single point, 4 runs: from 11 s (16 atoms, 48 k-points) to 33 s (80 atoms, 1 k-point, charged cell) on 4 vCPUs (Intel Xeon), summing to 1.8 min.", "Our DFT code, HSE06 single point with band energies (16 atoms, 81 k-points, bands at 3 k-points): 83 s on 16 vCPUs (Intel Xeon).", "Our DFT code, r²SCAN single point with band energies (16 atoms, 96 k-points, bands at 4 k-points): 12 s on 4 vCPUs (Intel Xeon 6975P-C).", "Our DFT code, r²SCAN DFPT Γ-point phonons, permittivity and Born charges with their ground state (16 atoms, 80 k-points, further k-points of its own for the field's response): 6.0 min on 4 vCPUs (Intel Xeon Platinum 8488C).", "pydefect, finite-size charge corrections, 14 runs: 2 to 3 s each on 4 vCPUs (AMD EPYC), summing to 41 s.", "Its runs, timed or not, include those on the perfect crystal, and any on an element, but not those behind its hull of competing phases."]}}